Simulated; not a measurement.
{"formula": "Lu2ZnO4", "space_group": "C2/m", "property": "surface energy and band edges", "of": {"face": "(1 0 0)", "termination": "O, with O at 0.44 Å and Lu at 0.78 Å beneath it as cut"}, "method": {"name": "r²SCAN on a slab, with HSE06 for the band edges that are marked so", "program": "dft", "known_error": "In our tests on ten faces, ionisation energies were on average 0.4 eV off in HSE06 and 0.8 in r²SCAN, and up to 1.1 and 1.7 too low (MgO), and seven faces' affinities 0.3 and 0.4 eV off on average, and up to 0.9 and 1.2; the surface energy is untested."}, "notes": ["The cut breaks 12.0 Lu–O (2.20 to 2.30 Å) bonds per nm², for the two new faces together.", "The slab is bare and stoichiometric. A learned potential (PET-OMat) chose its cut and starting positions, from which r²SCAN relaxed it, with its middle held. A reconstruction may have been missed.", "The remaining notes are on the crystal's structure and ground state.", "The gap in r²SCAN is typically 20 to 30% too narrow, by our tests."], "caution": "The crystal's structure or ground state is in some doubt; see the notes after the results.", "structure": {"cell": {"a": 13.191, "b": 3.449, "c": 9.628, "beta": 121.97}, "sites": [["Lu", "4i", 0.1124, 0, 0.4523], ["Lu", "4i", 0.3426, 0, 0.1866], ["Zn", "4i", 0.3508, 0, 0.7909], ["O", "4i", 0.0823, 0, 0.654], ["O", "4i", 0.2536, 0, 0.3692], ["O", "4i", 0.3001, 0, 0.9357], ["O", "4i", 0.4573, 0, 0.721]], "relaxed_in": "r²SCAN", "starting_structure": "a guess, made by putting other elements into a structure that a learned potential had relaxed, and scaling its cell", "slab": {"atoms": 42, "thickness_A": 16.8, "surface_cell": {"a": 3.45, "b": 9.63, "gamma": 90.0}}}, "values": {"surface_energy_J_per_m2": 0.75, "ionisation_energy_eV": 6.59, "electron_affinity_eV": 3.35, "ionisation_energy_hse06_eV": 7.37, "electron_affinity_hse06_eV": 2.97, "gap_at_face_eV": 3.23, "tensile_surface_stress_averaged_over_directions_N_per_m": 2.3, "outer_atoms_move_out_from_slab_middle_A": {"O": -0.12}}, "ground_state": {"method": "r²SCAN", "program": "dft", "energy_above_hull_meV_per_atom": 79, "magnetic_order": "none"}, "notes_on_the_results": {"notes": ["The remaining notes are on the crystal's structure and ground state.", "The crystal's relaxation moved far from the starting structure."]}, "run_times": {"this_property": ["The learned potential PET-OMat, first guess at the structure, which DFT may not use (14 atoms): 10 s on 4 vCPUs (Intel Xeon).", "The learned potential PET-OMat, screening and relaxations of candidate slabs, 3 runs (at most 128 atoms): from 60 s (1 face) to 6.9 min (16 faces) on 16 vCPUs (AMD EPYC), summing to 9.0 min.", "r²SCAN relaxation in a fixed cell, 8 runs (cell with vacuum): from 20 s (28 atoms, 10 k-points, 5 steps) to 94 s (112 atoms, 4 k-points, 5 steps) on 16 vCPUs (Intel Xeon), summing to 6.0 min.", "r²SCAN single point, 7 runs: from 19 s (14 atoms, 54 k-points) to 52 s (28 atoms, 18 k-points, cell with vacuum) on 4 vCPUs (Intel Xeon), summing to 3.7 min.", "r²SCAN single point, 8 runs (cell with vacuum): from 20 s (42 atoms, 18 k-points) to 89 s (112 atoms, 6 k-points) on 16 vCPUs (Intel Xeon), summing to 6.7 min.", "r²SCAN single point with band energies, 4 runs (cell with vacuum): from 62 s (42 atoms, 18 k-points, bands at 31 k-points) to 3.3 min (112 atoms, 6 k-points, bands at 17 k-points) on 16 vCPUs (Intel Xeon), summing to 8.6 min.", "r²SCAN single point with band energies, 2 runs (14 atoms, bands at 1 k-point): 10 s (36 k-points) and 12 s (48 k-points) on 4 vCPUs (Intel Xeon).", "HSE06 single point with band energies (14 atoms, 36 k-points, bands at 1 k-point): 18 s on 16 vCPUs (Intel Xeon).", "HSE06 single point, 4 runs (cell with vacuum): from 60 s (28 atoms, 8 k-points) to 6.4 min (70 atoms, 4 k-points) on 16 vCPUs, summing to 12 min.", "Together these used 12 vCPU-hours.", "These runs were for 4 cuts of its faces together."]}}